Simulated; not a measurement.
{"material": "amorphous SiO₂/largely crystalline HfO₂ with an oxide layer of 50% Al and 50% Ti, at 3.6×10¹⁴ cations/cm²", "family": "thinner and thicker dipole layers between amorphous silica and largely crystalline hafnia", "design": {"dopant": "Al", "codopant": "Ti", "share": 50, "cations": 4}, "added_cations_1e14_per_cm2": {"Al": 1.81, "Ti": 1.81}, "method": "Learned potentials made this structure. NEP89 quenched the two films, and PET-MAD relaxed them, and then, with every mass set to 25 u, melted the middle of the stack at 5000 K, held it at 3200 K for 4.5 ps, cooled it to 1400 K in 9 ps and then to 100 K, and relaxed it. r²SCAN at 500 eV (PAW, Γ point, dipole correction) then relaxed it for up to 12 steps, towards 0.12 eV/Å. Atoms tagged 0 stayed where the potentials put them, and those tagged 2 moved as one body. The undoped stacks' and crystalline oxides' values were calculated beforehand in the DFT code, with the same PAW files. A threshold shift is the vacuum step of a blank, which is the same stack with a layer of HfO₂, less this stack's. The blank's layer has as many cations as this one. What HSE06 adds to the blank is taken from a blank with eight. No cell was tested for whether bonds still join the silica to the hafnia.", "check_against_measurements": "At this dose the method failed its check. With La, Al and Y, mean shifts from the blank were 0.165 V off, where predicting no shift gives 0.166, though the three came out in the measured order. From the stack with no layer, which wasn't the check's zero, they were 0.05 V off. The measured values were interpolated or scaled from other doses, and the other elements and quantities are unchecked at this one. Measured with Al alone, in other stacks: +40 mV for each 10¹⁴/cm² (Suarez-Segovia et al., IEEE Electron Device Letters), and +0.12 V for 0.56 nm of its oxide (Zheng et al., IEEE Transactions on Electron Devices, 2022). Measured with Ti alone, in other stacks: about +0.25 V for 1 nm of its oxide (Maeng et al., Applied Physics Letters 96, 082905, 2010).", "limits": "There is no silicon channel, gate metal or fixed charge, and the layer was put at the interface by hand. The potentials have no explicit long-range electrostatics. PET-MAD's energies favour large dipoles more than r²SCAN's do, so it probably exaggerates differences between layers. The slab's free faces can set its gap. The melt's height is fixed by an assumed volume for each oxide, which the added thickness mostly repeats.", "note": "This is one small glass. Its step scatters from glass to glass by 0.6 to 1.2 V, depending on the layer, so only the mean of many is a prediction. A state's shares are as the DFT code divides it among the atoms, and another division would give other shares.", "zero_of_the_shifts": "The blank only adds HfO₂ to HfO₂, which should shift nothing, yet its vacuum step lies 0.21 ± 0.05 V from that of the stack with no layer, for an unknown cause. So the zero of these shifts is unsure by about that much, and those from the blank were mostly more negative than the measured ones.", "threshold_shift_of_all_cells_V": {"mean": 0.027, "standard_error": 0.071, "cells": 127, "mean_from_the_stack_with_no_layer": 0.244}, "r2SCAN": {"vacuum_step_hafnia_less_silica_eV": -1.201, "slab_gap_eV": 3.098, "highest_filled_state_shares": {"O": 0.95, "Si": 0.0, "Hf": 0.05, "Ti": 0.0, "Al": 0.0}, "lowest_empty_state_shares": {"O": 0.17, "Si": 0.01, "Hf": 0.01, "Ti": 0.81, "Al": 0.0}, "threshold_shift_V": -0.027, "largest_force_left_eV_per_angstrom": 0.048, "dopants": {"Al": {"effective_coordination_number": 3.92, "oxygen_bond_angstrom": 1.782, "share_of_its_oxygens_on_Si": 0.57, "share_of_its_oxygens_on_Hf": 0.43}, "Ti": {"effective_coordination_number": 4.15, "oxygen_bond_angstrom": 1.869, "share_of_its_oxygens_on_Si": 0.62, "share_of_its_oxygens_on_Hf": 0.38}}, "Si_O_Si_bridges": 41, "oxygens_on_one_Si": 14, "O_O_bonds": 0}, "structure_from_the_learned_potentials": {"cell_angstrom": [10.5, 10.5, 28.0], "elements": "O Si Si O O O Si O O O O Si O Si Si O Si Si O O O Si Si O O O O O O O O O Si O O O Si Si O O O Si O O O O Si O Si O Si O O O O Si O O Si Si O O Si Si O O Si O Si O O O Hf O O Hf O O Hf O O O Hf Hf Hf O O Hf O O Hf O O Hf O O O Hf O O O O O O Hf Hf O O O O O O O O O O O Hf Hf O O O O O O Hf Hf O O Hf O O Hf Hf Hf O O O O Hf O Hf Hf Hf Ti Ti Al O O O O O Al O O", "tags": "11011110011110101111101110110111100101000000001100000110011111001001000012212211222112212211122211111112211121121222122111212212221122222111122111111111111", "positions_angstrom": [[1.713, 2.582, 9.659], [1.724, 8.012, 9.545], [0.545, 3.571, 9.031], [0.354, 2.902, 12.517], [0.04, 4.627, 10.219], [8.23, 2.784, 12.148], [3.08, 2.295, 10.568], [4.433, 6.752, 5.444], [5.133, 9.379, 5.94], [8.787, 9.138, 10.686], [4.863, 5.508, 9.663], [10.034, 6.131, 10.617], [9.553, 0.976, 13.514], [8.955, 9.348, 7.081], [5.765, 10.116, 15.012], [5.259, 4.156, 5.5], [3.103, 9.214, 14.303], [8.704, 8.139, 11.995], [3.581, 9.166, 12.738], [4.537, 1.942, 9.83], [8.623, 6.342, 9.881], [8.358, 6.497, 8.335], [3.434, 9.955, 11.346], [5.726, 3.201, 12.659], [3.32, 3.596, 11.504], [4.256, 7.725, 7.882], [9.623, 6.728, 12.068], [9.843, 4.462, 14.4], [6.817, 6.023, 8.258], [4.139, 10.33, 14.96], [6.288, 8.615, 14.497], [7.12, 7.68, 12.068], [5.564, 0.641, 9.642], [9.848, 2.943, 8.057], [9.446, 10.3, 8.295], [4.901, 10.024, 10.632], [4.066, 5.213, 5.878], [0.688, 3.678, 13.937], [5.896, 3.523, 7.911], [5.955, 1.586, 5.985], [10.474, 4.151, 5.768], [6.244, 3.152, 6.365], [1.408, 8.662, 8.118], [2.59, 8.597, 5.877], [10.284, 9.016, 6.156], [8.441, 7.936, 7.655], [7.02, 3.807, 11.859], [9.666, 1.122, 10.747], [6.064, 0.06, 6.599], [7.864, 3.404, 6.178], [1.165, 8.214, 6.585], [2.559, 4.74, 5.431], [1.379, 4.453, 7.934], [7.209, 0.666, 9.867], [2.83, 0.961, 11.485], [1.242, 4.994, 6.382], [0.971, 6.608, 6.414], [2.612, 6.664, 9.56], [9.593, 1.899, 12.21], [8.77, 0.056, 9.862], [9.162, 8.877, 13.324], [6.873, 4.075, 10.276], [9.262, 3.897, 6.843], [3.867, 6.323, 8.671], [2.367, 9.142, 10.455], [5.434, 0.229, 8.099], [4.122, 8.143, 6.284], [0.372, 7.376, 10.063], [6.134, 4.733, 8.972], [9.126, 5.378, 7.484], [7.634, 10.082, 6.442], [3.843, 5.244, 7.478], [3.4, 2.495, 16.505], [5.535, 7.689, 20.752], [5.534, 10.412, 20.559], [0.347, 2.081, 16.97], [9.035, 7.689, 20.751], [7.287, 5.203, 22.514], [0.226, 7.524, 17.319], [5.685, 6.816, 16.814], [9.037, 10.412, 20.56], [0.284, 2.762, 22.564], [9.035, 3.91, 22.141], [8.978, 4.921, 18.459], [10.123, 9.963, 14.639], [3.784, 5.203, 22.514], [9.033, 2.438, 20.751], [3.61, 7.594, 17.05], [3.784, 8.011, 22.566], [7.284, 2.761, 22.569], [9.022, 10.274, 18.437], [0.324, 1.075, 18.853], [8.816, 6.415, 17.203], [9.036, 9.159, 22.142], [0.285, 8.011, 22.565], [0.286, 10.454, 22.516], [5.19, 1.826, 16.923], [2.265, 5.11, 18.426], [7.842, 8.722, 18.198], [4.066, 4.369, 17.238], [0.127, 8.971, 18.694], [9.484, 8.454, 15.942], [1.889, 8.726, 17.044], [0.284, 5.204, 22.514], [2.035, 3.909, 22.14], [7.46, 7.957, 16.395], [7.031, 4.637, 18.394], [4.076, 9.262, 18.118], [7.285, 10.452, 22.516], [3.696, 1.131, 18.954], [6.406, 0.926, 14.358], [9.037, 5.163, 20.556], [1.879, 3.28, 17.759], [2.036, 10.412, 20.559], [5.536, 5.163, 20.558], [5.536, 2.438, 20.753], [7.341, 0.95, 18.894], [5.536, 3.91, 22.141], [7.284, 6.574, 21.04], [1.879, 6.277, 16.865], [9.651, 0.487, 16.504], [0.326, 6.03, 18.873], [2.035, 2.438, 20.751], [2.136, 0.907, 16.812], [3.785, 2.762, 22.567], [3.785, 1.323, 21.042], [5.934, 4.831, 16.85], [7.286, 8.011, 22.568], [2.034, 5.163, 20.558], [2.035, 9.159, 22.142], [9.525, 3.428, 17.437], [7.481, 6.398, 14.873], [0.284, 6.573, 21.04], [5.536, 9.16, 22.142], [0.284, 1.323, 21.041], [2.034, 7.69, 20.749], [3.785, 10.453, 22.517], [1.142, 2.687, 15.166], [6.893, 3.828, 15.235], [2.117, 10.215, 18.423], [3.63, 6.514, 18.87], [7.284, 1.324, 21.042], [3.784, 6.574, 21.04], [5.476, 0.329, 18.28], [6.313, 6.897, 13.451], [3.771, 4.283, 13.119], [8.174, 4.84, 14.351], [4.186, 3.095, 14.657], [2.045, 4.581, 13.661], [3.512, 7.851, 15.053], [4.8, 5.839, 13.254], [7.408, 5.121, 12.758], [5.906, 2.577, 14.339], [1.545, 9.651, 14.355], [6.293, 9.851, 16.553]]}, "structure_after_r2SCAN": {"cell_angstrom": [10.5, 10.5, 28.0], "elements": "O Si Si O O O Si O O O O Si O Si Si O Si Si O O O Si Si O O O O O O O O O Si O O O Si Si O O O Si O O O O Si O Si O Si O O O O Si O O Si Si O O Si Si O O Si O Si O O O Hf O O Hf O O Hf O O O Hf Hf Hf O O Hf O O Hf O O Hf O O O Hf O O O O O O Hf Hf O O O O O O O O O O O Hf Hf O O O O O O Hf Hf O O Hf O O Hf Hf Hf O O O O Hf O Hf Hf Hf Ti Ti Al O O O O O Al O O", "tags": "11011110011110101111101110110111100101000000001100000110011111001001000012212211222112212211122211111112211121121222122111212212221122222111122111111111111", "positions_angstrom": [[1.687, 2.535, 9.622], [1.701, 8.008, 9.541], [0.545, 3.571, 9.031], [0.325, 2.861, 12.462], [0.045, 4.611, 10.228], [8.192, 2.711, 12.122], [3.046, 2.263, 10.534], [4.433, 6.752, 5.444], [5.133, 9.379, 5.94], [8.751, 9.092, 10.618], [4.865, 5.505, 9.663], [10.022, 6.11, 10.617], [9.545, 0.936, 13.482], [8.955, 9.348, 7.081], [5.589, 9.984, 14.86], [5.259, 4.156, 5.5], [2.944, 9.064, 14.187], [8.598, 8.092, 11.914], [3.503, 9.077, 12.654], [4.507, 1.915, 9.812], [8.611, 6.311, 9.879], [8.358, 6.497, 8.335], [3.379, 9.942, 11.31], [5.664, 3.109, 12.546], [3.253, 3.598, 11.421], [4.256, 7.725, 7.882], [9.594, 6.738, 12.056], [9.76, 4.396, 14.327], [6.817, 6.023, 8.258], [3.96, 10.176, 14.885], [6.11, 8.485, 14.352], [7.034, 7.582, 11.914], [5.539, 0.62, 9.644], [9.848, 2.943, 8.057], [9.446, 10.3, 8.295], [4.85, 9.996, 10.605], [4.066, 5.213, 5.878], [0.634, 3.656, 13.873], [5.896, 3.523, 7.911], [5.955, 1.586, 5.985], [10.474, 4.151, 5.768], [6.244, 3.152, 6.365], [1.408, 8.662, 8.118], [2.59, 8.597, 5.877], [10.284, 9.016, 6.156], [8.441, 7.936, 7.655], [6.978, 3.721, 11.802], [9.65, 1.075, 10.726], [6.064, 0.06, 6.599], [7.864, 3.404, 6.178], [1.165, 8.214, 6.585], [2.559, 4.74, 5.431], [1.379, 4.453, 7.934], [7.183, 0.639, 9.876], [2.816, 0.959, 11.498], [1.242, 4.994, 6.382], [0.971, 6.608, 6.414], [2.634, 6.692, 9.58], [9.569, 1.854, 12.176], [8.742, 0.03, 9.84], [8.905, 8.868, 13.265], [6.885, 4.021, 10.227], [9.262, 3.897, 6.843], [3.867, 6.323, 8.671], [2.27, 9.193, 10.425], [5.434, 0.229, 8.099], [4.122, 8.143, 6.284], [0.358, 7.334, 10.025], [6.134, 4.733, 8.972], [9.126, 5.378, 7.484], [7.634, 10.082, 6.442], [3.843, 5.244, 7.478], [3.162, 2.378, 16.348], [5.304, 7.555, 20.578], [5.303, 10.279, 20.384], [0.145, 1.98, 16.833], [8.804, 7.555, 20.576], [7.056, 5.069, 22.339], [0.019, 7.395, 17.186], [5.487, 6.66, 16.656], [8.806, 10.278, 20.385], [0.053, 2.628, 22.389], [8.804, 3.776, 21.966], [8.749, 4.795, 18.294], [9.983, 9.85, 14.558], [3.553, 5.07, 22.34], [8.802, 2.304, 20.576], [3.408, 7.451, 16.908], [3.553, 7.878, 22.391], [7.054, 2.627, 22.395], [8.791, 10.145, 18.272], [0.091, 0.97, 18.684], [8.588, 6.315, 17.092], [8.805, 9.025, 21.968], [0.054, 7.877, 22.391], [0.055, 10.32, 22.342], [4.977, 1.714, 16.745], [2.035, 4.974, 18.262], [7.592, 8.598, 18.089], [3.821, 4.253, 17.067], [-0.093, 8.855, 18.538], [9.277, 8.353, 15.843], [1.688, 8.585, 16.911], [0.053, 5.07, 22.34], [1.805, 3.775, 21.966], [7.245, 7.836, 16.275], [6.809, 4.487, 18.2], [3.88, 9.137, 17.937], [7.054, 10.318, 22.342], [3.476, 1.004, 18.772], [6.21, 0.786, 14.174], [8.806, 5.029, 20.382], [1.678, 3.117, 17.678], [1.805, 10.278, 20.385], [5.305, 5.029, 20.383], [5.305, 2.304, 20.579], [7.123, 0.837, 18.722], [5.305, 3.776, 21.966], [7.054, 6.44, 20.866], [1.654, 6.136, 16.702], [9.439, 0.395, 16.355], [0.101, 5.897, 18.712], [1.805, 2.304, 20.577], [1.901, 0.768, 16.641], [3.554, 2.628, 22.392], [3.554, 1.189, 20.868], [5.698, 4.67, 16.671], [7.055, 7.877, 22.393], [1.803, 5.029, 20.383], [1.804, 9.025, 21.967], [9.331, 3.36, 17.212], [7.378, 6.307, 14.76], [0.053, 6.439, 20.865], [5.305, 9.026, 21.968], [0.053, 1.189, 20.866], [1.804, 7.556, 20.575], [3.554, 10.319, 22.343], [1.117, 2.664, 15.094], [6.771, 3.705, 15.107], [1.912, 10.091, 18.256], [3.408, 6.373, 18.705], [7.053, 1.19, 20.868], [3.554, 6.44, 20.865], [5.266, 0.214, 18.106], [6.246, 6.792, 13.313], [3.673, 4.244, 13.049], [8.075, 4.738, 14.29], [4.074, 3.024, 14.528], [1.96, 4.593, 13.599], [3.316, 7.685, 14.913], [4.728, 5.76, 13.168], [7.353, 5.044, 12.682], [5.774, 2.457, 14.211], [1.382, 9.482, 14.204], [6.134, 9.749, 16.396]]}, "run_times": ["melt and quench of 2 cells with the learned potential PET-MAD, 64 runs (155 atoms): 1,878 to 4,129 s each on 4 vCPUs (AMD EPYC, Intel Xeon).", "r²SCAN relaxation, 128 runs (155 atoms): 105 to 705 s each on 16 vCPUs (AMD EPYC, Intel Xeon).", "HSE06 single point, 4 runs (155 atoms): 358 to 824 s each on 16 vCPUs (AMD EPYC, Intel Xeon)."]}